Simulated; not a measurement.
{"title": "The residual resistivity of Al3Sc (L12) with Ag on sites of Al, 12.0 for each 100 of all its sites, which is 16% of its Al sites", "composition, at.%": {"Sc": 25.0, "Al": 63.0, "Ag": 12.0}, "the perfect crystal": "Al3Sc (L12), Pm-3m (221)", "series": ["The residual resistivity of Al3Sc (L12) with Ag on sites of Al", "The residual resistivity of Al3Sc (L12) with defects, about 12 for each 100 of all the crystal's sites", "The residual resistivity of aluminides with Ag on sites of Al, about 12 for each 100 of all the crystal's sites"], "method": "The Kubo–Greenwood formula, summed by our own script on the levels and velocities of plane-wave PAW DFT in VASP 6.6.1, in r²SCAN, PBEsol and LDA, all on structures that PBEsol relaxed at 400 eV on 2×2×2 k-points. Each method has one self-consistent run on each cell, on 8 other inequivalent k-points, at 400 eV, with a Gaussian smearing of 0.1 eV and the PBE PAW datasets Al, Sc_sv and Ag. The runs have no spin, and no moments were tried. A periodic cell conducts perfectly by itself, so each one's conductivity, as a mean over directions, was summed with an added scattering rate η of 0.1 to 0.5 eV (a Lorentzian's half width), and fitted to 1/(ρ + aη) + cη. The result is the cells' mean ρ, and the extrapolation is our own. The atoms are at rest, so it leaves out phonons, as well as grain boundaries, surfaces, spin–orbit coupling and localisation beyond the cell.", "structures found by": "Three supercells of different shapes each had 52 Sc and 156 Al sites. In each, 25 random Al atoms were replaced by Ag. Each cell was shaken and relaxed on the learned potential PET-MAD, and PBEsol then relaxed its atoms and its cell. The disorder is frozen in, and wasn't annealed. We didn't calculate whether the crystal would hold so much, or would hold it in this form, so a real film may instead have other defects, clusters or a second phase.", "our tests": "We compared about 680 of our results with about 3 defects for each 100 sites, in PBEsol, with the dilute limit by another method and program, which they needn't match exactly. In hosts with ample carriers, about 530 defects with no spin gave a median of 0.99 times that limit, with four fifths between 0.78 and 1.22 times, and all between 0.3 and 2.5. Another 70 weak scatterers, whose limit is under 5 µΩ·cm, gave 0.8 to 2.3 times, and 34 that were run with spin 0.2 to 1.9. In semimetals and other hosts with few carriers, 46 gave 0.1 to 3.3 times. That leaves out the cases that we call unresolved and ten whose guests lay in another place, and no larger amount was compared. The functionals share these errors, so their spread is no bound on them.", "lab check": "This method narrowly passed its lab check on crystals. r²SCAN (or PBEsol, for three with moments) was off by a factor of 1.32 on average, where our limit for passing is 1.35, against the measured residual resistivities of 21 crystals with 2 to 26% of vacancies or solutes. It gave 0.6 to 1.3 times the measured value, but 3.5 times for one nitride whose perfect crystal is unstable. It put in the right order all ten pairs that differ only in amount, and whose measured values differ by over 20%. None had interstitials or exchanged atoms, and none was of NiAl, TiN, Ru, Mo, Rh or Ir.", "results": {"r²SCAN": {"the residual resistivity, in µΩ·cm": 64.3, "the same from each cell alone, µΩ·cm": [65.7, 66.8, 60.4], "the same from η of 0.2 to 0.6 eV, µΩ·cm": 69.0, "the same for the perfect crystal, which should give zero, µΩ·cm": 0.2, "states at the Fermi level, per eV and atom": 0.33, "the perfect crystal's states there": 0.29}, "PBEsol": {"the residual resistivity, in µΩ·cm": 63.5, "the same from each cell alone, µΩ·cm": [65.3, 66.1, 59.1], "the same from η of 0.2 to 0.6 eV, µΩ·cm": 68.5, "the same for the perfect crystal, which should give zero, µΩ·cm": 0.3, "states at the Fermi level, per eV and atom": 0.36, "the perfect crystal's states there": 0.31}, "LDA": {"the residual resistivity, in µΩ·cm": 63.9, "the same from each cell alone, µΩ·cm": [65.3, 67.0, 59.3], "the same from η of 0.2 to 0.6 eV, µΩ·cm": 68.9, "the same for the perfect crystal, which should give zero, µΩ·cm": 0.3, "states at the Fermi level, per eV and atom": 0.36, "the perfect crystal's states there": 0.31}}, "the methods' range, as % of their mean": 1, "the resistivity over the number of defects for each 100 of all the sites, µΩ·cm": {"r²SCAN": 5.3, "PBEsol": 5.3, "LDA": 5.3}, "each element's rough share of the states at the Fermi level within the atoms' spheres, in r²SCAN, %": {"Sc": 65, "Al": 22, "Ag": 14}, "the relaxed cells, in PBEsol": {"density, g/cm³": 4.01, "the perfect crystal's density, g/cm³": 3.09, "swelling over the perfect crystal with as many sites, % by volume (unsure by 0.5 points or more)": 0.8, "the largest principal strain of any cell against the perfect crystal, at equal volumes, % (unsure by up to 2 points)": 0.2, "rms move of the atoms from their sites, Å": 0.05, "shortest and typical distance from an atom of the first element to the nearest of the second, Å": {"Ag–Ag": [2.89, 2.94], "Ag–Sc": [2.87, 2.91], "Ag–Al": [2.79, 2.83], "Sc–Sc": [3.92, 3.99], "Sc–Al": [2.8, 2.84], "Al–Al": [2.82, 2.86]}}, "the first cell": {"vectors, Å": [[0.0, 8.178, -12.261], [-0.001, 12.274, 8.178], [16.355, -0.002, -0.001]], "atoms, Å": [["Al", 16.35, 10.24, -10.17], ["Al", 2.05, 8.17, -10.2], ["Al", 2.06, 2.04, -0.01], ["Al", 0.02, 6.13, -2.01], ["Al", 2.08, 4.14, -2.02], ["Al", 2.08, 6.1, -4.08], ["Al", 0.04, 6.16, 2.04], ["Al", 2.04, 4.11, 2.01], ["Al", 0.01, 10.21, -6.13], ["Al", 2.07, 8.2, -6.14], ["Al", 2.07, 10.22, -8.16], ["Al", 2.05, 8.19, -2.05], ["Al", 16.32, 10.17, 2.09], ["Al", 2.0, 10.2, 0.02], ["Al", 0.0, 10.28, 6.14], ["Al", 2.07, 16.37, -6.13], ["Al", 2.03, 10.24, 4.11], ["Al", 16.35, 14.32, -6.12], ["Al", 2.08, 12.23, -6.13], ["Al", 2.07, 6.17, 4.08], ["Al", 1.98, 12.23, -2.05], ["Al", 2.04, 14.3, -4.05], ["Al", 0.02, 14.36, 2.05], ["Al", 2.03, 12.27, 2.08], ["Al", 2.01, 14.35, 0.0], ["Al", 0.02, 2.02, -2.03], ["Al", 2.05, 14.33, 4.1], ["Al", 16.35, 18.39, -2.05], ["Al", 2.02, 16.36, -2.0], ["Al", 2.03, 18.45, -4.1], ["Al", 0.08, 6.1, -6.15], ["Al", 4.09, 10.22, -10.19], ["Al", 6.14, 8.17, -10.23], ["Al", 6.16, 2.03, -0.01], ["Al", 6.12, 4.09, -2.04], ["Al", 6.11, 6.13, -4.09], ["Al", 4.03, 6.18, 1.99], ["Al", 6.13, 4.11, 2.04], ["Al", 6.09, 6.14, -0.02], ["Al", 6.12, 8.18, -6.14], ["Al", 6.1, 10.25, -8.15], ["Al", 4.06, 10.24, -2.07], ["Al", 6.11, 8.17, -2.04], ["Al", 6.08, 10.25, -4.09], ["Al", 4.05, 10.21, 2.05], ["Al", 6.1, 8.19, 2.03], ["Al", 6.13, 10.28, -0.03], ["Al", 4.07, 10.26, 6.14], ["Al", 6.18, 16.32, -6.09], ["Al", 6.12, 10.22, 4.1], ["Al", 4.11, 14.31, -6.1], ["Al", 6.13, 12.3, -6.11], ["Al", 6.16, 6.14, 4.09], ["Al", 4.12, 14.29, -2.05], ["Al", 4.06, 14.33, 2.03], ["Al", 6.13, 12.27, 2.02], ["Al", 6.13, 14.25, -0.03], ["Al", 4.07, 2.02, -2.04], ["Al", 6.13, 12.27, 6.13], ["Al", 6.16, 14.31, 4.09], ["Al", 4.06, 18.39, -2.02], ["Al", 6.13, 16.33, -2.07], ["Al", 6.13, 18.39, -4.09], ["Al", 4.03, 6.1, -6.16], ["Al", 6.13, 16.35, 2.03], ["Al", 6.14, 6.12, -8.17], ["Al", 8.18, 10.22, -10.24], ["Al", 10.21, 8.17, -10.18], ["Al", 10.2, 2.06, 0.01], ["Al", 8.18, 6.14, -2.04], ["Al", 10.21, 4.09, -2.08], ["Al", 10.22, 6.16, -4.11], ["Al", 8.17, 6.14, 2.04], ["Al", 10.21, 4.1, 2.04], ["Al", 10.21, 6.13, -0.01], ["Al", 8.2, 10.2, -6.13], ["Al", 10.23, 10.19, -8.15], ["Al", 8.17, 10.24, -2.02], ["Al", 10.21, 8.17, -2.06], ["Al", 10.23, 10.19, -4.11], ["Al", 8.17, 10.24, 2.02], ["Al", 10.25, 8.19, 2.04], ["Al", 10.24, 10.22, 0.01], ["Al", 8.19, 10.2, 6.12], ["Al", 10.26, 10.23, 4.11], ["Al", 10.19, 12.31, -6.11], ["Al", 10.15, 14.34, -8.12], ["Al", 8.15, 14.28, -2.09], ["Al", 10.25, 12.31, -2.07], ["Al", 8.21, 14.31, 2.07], ["Al", 10.24, 12.28, 2.08], ["Al", 10.25, 14.34, -0.02], ["Al", 8.2, 2.04, -2.08], ["Al", 10.23, 12.29, 6.12], ["Al", 8.21, 18.41, -2.0], ["Al", 10.24, 16.33, -2.03], ["Al", 10.25, 18.41, -4.13], ["Al", 8.23, 6.17, -6.17], ["Al", 10.22, 4.1, -6.14], ["Al", 12.27, 10.25, -10.18], ["Al", 14.31, 8.18, -10.22], ["Al", 14.3, 2.03, 0.0], ["Al", 12.26, 6.12, -2.05], ["Al", 14.3, 4.09, -2.03], ["Al", 14.31, 6.13, -4.09], ["Al", 12.27, 6.15, 2.03], ["Al", 14.31, 4.07, 2.09], ["Al", 14.32, 6.14, 0.02], ["Al", 12.27, 10.19, -6.16], ["Al", 14.31, 8.19, -6.15], ["Al", 12.27, 10.24, -2.03], ["Al", 14.34, 8.19, -2.03], ["Al", 14.37, 10.21, -4.07], ["Al", 14.29, 10.2, 0.07], ["Al", 14.28, 16.44, -6.12], ["Al", 12.21, 14.32, -6.08], ["Al", 14.3, 12.24, -6.18], ["Al", 14.32, 6.14, 4.08], ["Al", 14.35, 12.27, -2.03], ["Al", 14.3, 14.32, -4.06], ["Al", 12.25, 14.32, 2.05], ["Al", 14.28, 12.21, 2.08], ["Al", 14.32, 14.3, -0.03], ["Al", 12.25, 2.05, -2.05], ["Al", 14.3, 12.21, 6.16], ["Al", 14.3, 14.32, 4.11], ["Al", 12.26, 18.4, -2.05], ["Al", 14.32, 16.34, -2.07], ["Al", 12.21, 6.18, -6.14], ["Al", 14.33, 4.1, -6.12], ["Al", 14.32, 6.15, -8.16], ["Sc", 0.01, 8.23, -12.21], ["Sc", 16.33, 4.1, -4.03], ["Sc", 16.31, 4.04, 0.01], ["Sc", 0.0, 8.17, -8.17], ["Sc", 16.34, 8.1, -4.12], ["Sc", 16.35, 8.18, -0.02], ["Sc", 0.02, 8.15, 4.18], ["Sc", 0.07, 12.31, -8.17], ["Sc", 16.32, 12.29, -4.17], ["Sc", 16.35, 12.26, 0.11], ["Sc", 16.35, 12.32, 4.06], ["Sc", 0.04, 16.36, -4.13], ["Sc", 16.28, 16.37, 0.0], ["Sc", 4.12, 8.18, -12.21], ["Sc", 4.14, 4.05, -4.09], ["Sc", 4.13, 4.01, 0.04], ["Sc", 4.14, 8.17, -8.21], ["Sc", 4.11, 8.15, -4.1], ["Sc", 4.12, 8.26, -0.02], ["Sc", 4.14, 8.18, 4.14], ["Sc", 4.09, 12.33, -8.22], ["Sc", 4.06, 12.29, -4.08], ["Sc", 4.01, 12.26, 0.03], ["Sc", 4.13, 12.29, 4.04], ["Sc", 4.04, 16.4, -4.08], ["Sc", 4.16, 16.31, -0.04], ["Sc", 8.19, 20.44, -4.09], ["Sc", 8.13, 4.15, -4.1], ["Sc", 8.17, 4.09, -0.01], ["Sc", 8.1, 8.22, -8.2], ["Sc", 8.12, 8.18, -4.05], ["Sc", 8.17, 8.18, 0.0], ["Sc", 8.14, 8.23, 4.0], ["Sc", 8.18, 12.22, -8.21], ["Sc", 8.18, 12.18, -4.1], ["Sc", 8.25, 12.29, 0.03], ["Sc", 8.14, 12.22, 4.09], ["Sc", 8.19, 16.43, -4.03], ["Sc", 8.13, 16.29, -0.01], ["Sc", 12.22, 0.07, 0.05], ["Sc", 12.3, 4.12, -4.1], ["Sc", 12.27, 4.09, 0.01], ["Sc", 12.29, 8.16, -8.22], ["Sc", 12.32, 8.19, -4.04], ["Sc", 12.24, 8.14, -0.07], ["Sc", 12.25, 8.11, 4.11], ["Sc", 12.2, 12.33, -8.16], ["Sc", 12.32, 12.19, -4.13], ["Sc", 12.27, 12.27, 0.01], ["Sc", 12.28, 12.33, 4.09], ["Sc", 12.26, 16.37, -4.07], ["Sc", 12.32, 16.37, 0.03], ["Ag", 2.04, 6.12, 0.0], ["Ag", 16.32, 10.25, -2.03], ["Ag", 2.03, 10.2, -4.09], ["Ag", 2.04, 8.22, 2.07], ["Ag", 0.02, 14.29, -2.03], ["Ag", 2.06, 12.28, 6.13], ["Ag", 2.05, 16.34, 2.05], ["Ag", 2.06, 6.12, -8.21], ["Ag", 4.11, 6.12, -2.04], ["Ag", 4.11, 10.24, -6.16], ["Ag", 6.13, 12.23, -2.02], ["Ag", 6.14, 14.32, -4.08], ["Ag", 10.22, 8.19, -6.12], ["Ag", 10.18, 16.38, -6.14], ["Ag", 8.15, 14.3, -6.16], ["Ag", 10.2, 14.28, -4.06], ["Ag", 10.2, 14.35, 4.1], ["Ag", 10.2, 6.12, -8.2], ["Ag", 14.32, 10.25, -8.18], ["Ag", 12.21, 10.21, 2.06], ["Ag", 14.33, 8.12, 2.05], ["Ag", 12.23, 10.27, 6.13], ["Ag", 14.33, 10.23, 4.12], ["Ag", 12.29, 14.3, -2.04], ["Ag", 14.32, 18.43, -4.04]]}, "run_times": ["relaxations with the learned potential PET-MAD, and not DFT, 4 runs (208 atoms): 25 to 47 s each on 4 vCPUs (AMD EPYC, Intel Xeon).", "PBEsol relaxation, in VASP, 4 runs (208 atoms): 578 to 2,322 s each on 32 vCPUs (AMD EPYC, Intel Xeon).", "r²SCAN single point with optical matrix elements, in VASP, 6 runs (208 atoms): 1,644 to 4,684 s each on 32 vCPUs (AMD EPYC).", "PBEsol single point with optical matrix elements, in VASP, 6 runs (208 atoms): 1,026 to 2,933 s each on 32 vCPUs (AMD EPYC, Intel Xeon).", "LDA single point with optical matrix elements, in VASP, 6 runs (208 atoms): 1,323 to 1,818 s each on 32 vCPUs (AMD EPYC, Intel Xeon)."]}